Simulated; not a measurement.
{"material": "amorphous Hf₅₇Ti₂₄Al₁₁Si₈ oxide", "nominal_atomic_percent": {"Al": 3.74, "Hf": 19.35, "O": 66.04, "Si": 2.72, "Ti": 8.15}, "how_its_cells_were_made": "The learned potential PET-MAD-S 1.6 cooled 6 melts of about 100 atoms (starting temperature 4000 to 4500 K) at 89 to 99 K/ps, with its pressure corrected to DFT's, to 45% of their starting temperature, and then to 300 K in a few ps. VASP, in r²SCAN+rVV10 without spin, then relaxed each glass's atoms and volume at 0 K. Springs kept the hot anions from pairing. So fast a quench leaves more disorder than a real glass has, and the composition may really crystallise or unmix.", "cell": "Number 2 of 6. One cell's values scatter about the glass's.", "atoms_in_the_cell": {"Al": 4, "Hf": 20, "O": 66, "Si": 2, "Ti": 8}, "structure": {"method": "A learned potential's quench, last relaxed in r²SCAN+rVV10 by our DFT code.", "cubic_cell_side_angstrom": 10.586, "positions_angstrom": {"Al": [[0.32, 5.67, 1.73], [6.27, 8.15, 6.59], [7.55, 3.33, 9.56], [4.92, 2.6, 9.4]], "Hf": [[5.45, 9.03, 10.15], [8.53, 6.27, 4.35], [0.41, 2.49, 0.76], [1.18, 10.54, 6.94], [2.32, 4.81, 3.92], [0.74, 7.44, 9.85], [2.16, 4.56, 8.23], [9.43, 6.53, 7.33], [7.8, 4.33, 2.18], [7.47, 3.61, 5.97], [5.16, 1.35, 1.47], [7.99, 6.58, 10.35], [9.45, 9.91, 9.14], [1.3, 7.98, 4.33], [9.79, 1.98, 3.79], [8.97, 9.22, 5.15], [4.03, 2.23, 6.51], [3.13, 7.39, 1.47], [6.84, 8.5, 2.12], [3.96, 9.9, 4.18]], "O": [[1.43, 8.66, 1.0], [5.87, 9.14, 8.08], [5.88, 3.8, 2.12], [3.73, 0.41, 2.58], [7.96, 7.55, 6.27], [6.01, 4.01, 8.7], [9.53, 5.36, 2.91], [3.52, 3.18, 3.7], [8.19, 3.06, 4.21], [8.99, 5.05, 5.99], [0.95, 9.28, 8.93], [5.45, 3.46, 5.72], [7.23, 1.56, 6.1], [3.72, 5.14, 9.78], [10.17, 7.37, 5.25], [6.4, 2.2, 10.38], [7.82, 0.31, 8.69], [6.24, 10.28, 1.15], [2.2, 6.45, 5.34], [9.95, 9.53, 6.88], [7.39, 6.45, 1.81], [0.55, 1.22, 2.48], [2.17, 1.55, 6.0], [0.74, 6.17, 8.24], [1.32, 6.47, 2.93], [5.91, 9.65, 3.64], [2.39, 3.93, 6.15], [7.47, 8.52, 0.14], [8.53, 0.34, 4.01], [3.49, 6.0, 7.59], [3.05, 8.32, 3.25], [7.08, 9.72, 5.94], [4.82, 0.59, 5.54], [9.54, 2.79, 9.88], [0.66, 3.51, 4.46], [0.43, 3.35, 7.45], [1.51, 3.66, 10.0], [8.36, 2.99, 7.83], [2.76, 0.26, 8.13], [5.95, 1.78, 3.37], [5.3, 1.48, 7.99], [10.45, 1.01, 8.34], [9.3, 2.87, 1.91], [7.82, 4.54, 0.22], [8.09, 8.12, 3.69], [3.51, 5.4, 2.06], [4.72, 8.24, 5.59], [3.4, 8.41, 10.06], [10.45, 1.56, 5.73], [0.03, 9.32, 3.42], [3.94, 2.77, 0.42], [1.78, 6.15, 0.4], [2.1, 9.48, 5.47], [8.26, 5.63, 8.54], [9.94, 6.53, 0.5], [4.31, 0.23, 10.28], [5.77, 6.38, 6.89], [9.37, 7.88, 9.03], [3.53, 3.05, 8.28], [5.06, 7.94, 1.39], [1.46, 0.73, 0.25], [5.93, 6.87, 9.64], [9.68, 10.14, 0.55], [1.24, 4.06, 1.87], [6.92, 5.1, 4.24], [4.29, 5.47, 4.45]], "Si": [[9.85, 2.51, 8.3], [1.07, 2.81, 5.9]], "Ti": [[5.18, 5.68, 8.56], [0.46, 10.08, 1.7], [6.57, 0.3, 7.44], [2.6, 10.23, 9.81], [2.95, 4.34, 0.62], [4.03, 6.57, 5.88], [6.68, 0.63, 4.51], [5.17, 3.89, 3.79]]}}, "density": {"method": "The volume that VASP's r²SCAN+rVV10 gave after the learned potential's quench.", "known_error": "It was 4% from the measured density (root mean square) in 45 oxide glasses and dense films.", "g_per_cm3": 7.24}, "thermal_conductivity": {"method": "Calculated by the harmonic theory of Allen and Feldman, in r²SCAN+rVV10 without spin, by our plane-wave PAW DFT code. That relaxed the cell's atoms again at its volume, to 0.003 eV/Å, and found its force constants by perturbation theory, at 500 eV and Γ. They were interpolated to 4×4×4 wavevectors, with the long-ranged forces of the Born charges. A mode's diffusivity sums its couplings to the others by the heat flux, and we gave that sum's delta function a Gaussian's standard deviation of 1.2 meV, which is four spacings of the lower half of the modes. The modes have Bose–Einstein statistics, and the structure is frozen at every temperature. Anharmonicity, the long free paths of sound waves, any electrons' heat and a film's interfaces are left out.", "known_error": "It usually reads low, and it failed its check on films. For about 55 bulk oxide glasses at room temperature, it gave a median 0.8 of the measured value, and 0.65 to 1.1 for eight in ten. About a quarter of those were measured as diffusivities, which we multiplied by our own heat capacities. For 19 oxide and nitride films the median was 0.8 too, but that range was 0.5 to 1.6, and it predicted the changes between one laboratory's films no better than assuming none. In–Zn and In–Ga–Zn oxides read 0.45 to 0.75, and no oxide of Hf or Zr could be checked. Other temperatures are nearly unchecked, and the cold values can be much lower still, as Si₃N₄'s was at 100 K.", "at_300_k_w_per_m_k": 0.82, "along_x_y_and_z_at_300_k_w_per_m_k": [0.835, 0.796, 0.829], "by_temperature_w_per_m_k": {"100 K": 0.362, "150 K": 0.522, "200 K": 0.65, "250 K": 0.747, "300 K": 0.82, "400 K": 0.913, "500 K": 0.967, "600 K": 0.999}}, "dielectric_response": {"method": "Perturbation theory in r²SCAN+rVV10 by our DFT code, on a shifted 2×2×2 mesh, with the ions' part from the harmonic modes at Γ. One soft mode can dominate that part in a cell.", "known_error": "These weren't themselves checked against measurements. In 356 oxide cells both constants were a median 2% above those of a method in VASP, whose static constant erred by about 25% against measured oxides. That one was 1.6 to 1.8 times too high for five of nine films with much La or Zr, and only 0.4 to 0.6 of the four highest measured constants, those of Nb₂O₅, SrTa₂O₆, LaLuO₃ and a bismuth borate.", "electronic_dielectric_constant": 4.31, "static_dielectric_constant": 17.4, "mean_born_charges_e": {"Al": 3.2, "Hf": 5.07, "O": -2.4, "Si": 3.56, "Ti": 4.66}}, "run_times": ["r²SCAN+rVV10 relaxation, perturbation theory with a field and Allen–Feldman sums in our DFT code (100 atoms): 650 s on 16 vCPUs (AMD EPYC)."]}